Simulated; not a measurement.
{"formula": "BaAl4S7", "space_group": "Pmn2_1", "property": "point defect", "of": {"defect": "interstitial Ba"}, "method": {"name": "HSE06 supercell at one k-point, with the atoms held where r²SCAN left them after a search in PBEsol, and corrected for its size", "program": "VASP 6.6.1, with our DFT code for the band gap and the permittivities, and pydefect 0.10.1 for the correction", "known_error": "This sort of defect wasn't checked systematically, but donors' levels deeper than 0.1 eV were 0.3 eV from measured ones on average, and anion vacancies' 0.5 eV."}, "notes": ["Charges from +2 to −4 were calculated, in a supercell of 96 atoms whose images lie 12.5 Å apart. There, at one mean-value k-point, away from Γ, VASP relaxed 17 defect structures with PBEsol, and then, with r²SCAN, the best at each charge that the defect held. A relaxation stops, often at its first step in the second functional, once it is predicted to gain under 4 meV more in the first or 8 meV in the second, and that gain is counted. One that runs out of steps may have up to 50 meV left. The size correction (after Kumagai and Oba) uses a static permittivity of 11.4 to 14.5 by axis.", "Only its likeliest places were calculated, so a lower one may have been missed. Only the nearest neighbours are listed, so longer bonds may be left out.", "The remaining notes are on the crystal's structure and ground state.", "The gap in r²SCAN is typically 20 to 30% too narrow, by our tests."], "caution": "Some of these results are doubtful; see the notes after them.", "structure": {"cell": {"a": 14.908, "b": 6.253, "c": 5.924}, "sites": [["Ba", "2a", 0, 0.1566, 0], ["Al", "4b", 0.1194, 0.6711, 0.4009], ["Al", "4b", 0.2479, 0.1848, 0.4179], ["S", "2a", 0, 0.856, 0.5152], ["S", "4b", 0.1168, 0.3283, 0.5058], ["S", "4b", 0.1193, 0.6939, 0.0232], ["S", "4b", 0.2511, 0.1672, 0.0286]], "relaxed_in": "r²SCAN", "starting_structure": "a measured one from the Crystallography Open Database"}, "values": {"host_band_gap_eV": 4.15, "stable_charges": [2, 1, 0], "further_charges_may_be_stable": true, "transition_levels": [{"charges": "+2/+1", "above_valence_band_eV": 3.22, "below_conduction_band_eV": 0.93}, {"charges": "+1/0", "above_valence_band_eV": 3.47, "below_conduction_band_eV": 0.68}]}, "ground_state": {"method": "r²SCAN", "program": "our DFT code", "energy_above_hull_meV_per_atom": 0, "magnetic_order": "none"}, "notes_on_the_results": {"notes": ["VASP then ran HSE06 on seven of the defect's structures and on the perfect cell, with the atoms held. Those are the states that were stable in r²SCAN or might become so, and the hybrid hasn't tested any other charge. The valence-band top is the perfect cell's highest level, moved by r²SCAN's step from its k-point to the true top, and the gap of 4.2 eV is HSE06's by our DFT code.", "The study in r²SCAN has these doubts. A charge more negative than 0 would be unusual for this defect, and isn't counted. Whether a charge more negative than 0 is stable isn't known, since that turns on an energy that this method can't give. The hybrid ran only on its structures, so a level beside a charge of −1 isn't settled here either.", "As the Fermi level rises through the gap, the defect's charge seems to go from +2 to +1, then 0, then −2, then −3. (+2/+1) lies 3.22 eV above the valence-band top and 0.93 eV below the conduction-band bottom. (+1/0) lies 3.47 eV above the valence-band top and 0.68 eV below the conduction-band bottom. (0/−2) isn't settled, and came out 3.57 eV above the valence-band top and 0.58 eV below the conduction-band bottom. It takes more than one electron at once (negative U), and there the charge −1 lies 0.11 eV higher. (−2/−3) isn't settled, and came out 3.80 eV above the valence-band top and 0.36 eV below the conduction-band bottom.", "Counting from the valence-band top, the study from r²SCAN's energies, in the same gap, has (+2/+1) at 3.22 eV; (+1/0) at 3.58 eV; (0/−1) at 3.68 eV; (−1/−3) at 3.73 eV. Not all of that study's levels are settled.", "At a charge of +2, it has 5 S at 2.86 to 3.16 Å and 1 Ba at 3.25 Å, and one Ba atom has moved 1.1 Å away from it. At a charge of +1, with one unpaired electron and 84% of the atoms' spin on two Ba, it has 5 S at 2.88 to 3.21 Å and 1 Ba at 3.12 Å, and one Ba atom has moved 1.1 Å away from it. At a charge of 0, it has 5 S at 2.91 to 3.16 Å and 1 Ba at 3.24 Å, and one Ba atom has moved 1.4 Å away from it. At a charge of −2, it has 5 S at 2.99 to 3.24 Å, 3 Al at 3.13 to 3.30 Å and 1 Ba at 3.41 Å, and one S atom has moved 2.0 Å off its site. At a charge of −3, with one unpaired electron and 71% of the atoms' spin on two Ba, it has 6 S at 3.00 to 3.12 Å, 1 Ba at 3.17 Å and 2 Al at 3.55 to 3.60 Å, and one S atom has moved 1.8 Å towards it.", "At a charge of −2 or −3 the defect has more electrons than its kind usually holds. The extra electrons may be trapped on the host's atoms beside it, and no run shows whether they would be lower if trapped far away.", "In r²SCAN another spin lay about as low at a charge of 0. The hybrid wasn't run with that spin, so such a charge may be more stable than it seems here.", "HSE06 often makes so wide a gap too narrow, by a few tenths of an eV or, in the widest, by over 2 eV, so levels may lie further from one edge or both than is given, and one just inside the true gap may be missed."]}, "run_times": {"this_property": ["Our DFT code, r²SCAN single point (24 atoms, 18 k-points): 18 s on 4 vCPUs (AMD EPYC).", "Our DFT code, HSE06 single point with band energies (24 atoms, 12 k-points, bands at 3 k-points): 92 s on 16 vCPUs (AMD EPYC).", "Our DFT code, r²SCAN single point with band energies (24 atoms, 36 k-points, bands at 4 k-points): 26 s on 4 vCPUs (AMD EPYC).", "Our DFT code, r²SCAN DFPT Γ-point phonons, permittivity and Born charges with their ground state (24 atoms, 18 k-points, further k-points of its own for the field's response): 72 s on 16 vCPUs (AMD EPYC).", "Our DFT code, r²SCAN DFPT Γ-point phonons with their ground state (24 atoms, 72 k-points): 2.1 min on 16 vCPUs (AMD EPYC).", "pydefect, finite-size charge corrections, 25 runs: 2 to 3 s each on 4 vCPUs, summing to 65 s.", "Its runs, timed or not, include those on the perfect crystal, and the semilocal search for the defect's structures."]}}